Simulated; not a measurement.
{"formula": "Na2PrDyO4", "space_group": "I-4m2", "property": "refractive index and optical absorption", "method": {"name": "r²SCAN by independent particles, moved to HSE06's gap, without excitons, local fields, phonons or spin–orbit coupling", "program": "our DFT code", "known_error": "We have no test with 4f electrons held in the core, and in our tests on 54 other crystals with direct gaps over 1.2 eV, it missed the refractive index measured below the gap by 3% on average."}, "notes": ["The 4f electrons of Pr and Dy are held in the core, so every transition from or to them is missing, and the real crystal can absorb light below these onsets.", "The remaining notes are on the crystal's structure and ground state.", "Pr and Dy are calculated as trivalent, with their 4f electrons held in the core, so those moments and levels are left out. Their PAW files are pslibrary's, regenerated with an added f projector that was set by agreement with VASP.", "Pr's filled 4f level can really lie above the anions' bands, and narrow the gap greatly.", "The gap in r²SCAN is usually too narrow, unless a real 4f level lies inside it."], "values": {"refractive_index_at_long_wavelengths": 1.85, "electronic_permittivity": 3.43, "refractive_index_at_589_nm": 1.88, "refractive_index_at_589_nm_by_polarisation": {"across c": 1.87, "along c": 1.9}, "birefringence_at_long_wavelengths": 0.028, "birefringence_at_589_nm": 0.03, "abbe_number": 37, "onset_of_direct_absorption_at_1_per_μm_eV": 5.3, "onset_above_band_gap_eV": 0.16, "onset_of_direct_absorption_at_10_per_μm_eV": 6.07, "direct_absorption_at_589_nm_per_μm": 0, "efficiency_of_an_ideal_solar_cell_0.5_μm_thick_by_direct_absorption_percent": 0.0}, "structure": {"cell": {"a": 4.682, "c": 10.729}, "sites": [["Na", "2a", 0, 0, 0], ["Na", "2c", 0, 0.5, 0.25], ["Pr", "2b", 0, 0, 0.5], ["Dy", "2d", 0, 0.5, 0.75], ["O", "4e", 0, 0, 0.2708], ["O", "4f", 0, 0.5, 0.539]], "relaxed_in": "r²SCAN", "starting_structure": "a calculated one from the Open Quantum Materials Database"}, "ground_state": {"method": "r²SCAN", "program": "our DFT code", "energy_above_hull_meV_per_atom": 12, "magnetic_order_without_4f_moments": "none"}, "notes_on_the_results": {"notes": ["Every transition is moved up by 0.89 eV, which makes the least direct gap 5.22 eV, as in HSE06. The band gap in HSE06 is 5.14 eV, and without phonons nothing is absorbed between the two.", "The transition across r²SCAN's least direct gap, at Γ, is allowed: its Kane energy 2|p|²/m is 2.37 eV, as a mean over polarisations (3.6 across c and 0.00 along c). That is summed over the 2 transitions within about 0.03 eV of the lowest.", "Some polarisation reaches 1 per μm at 5.26 eV, and at 5.43 eV all of them do, a spread of 0.17 eV. By axis, it is first reached at 5.26 eV across c and 5.43 eV along c.", "Up to 12 eV, the mean ε₂, smoothed by 0.1 eV, has peaks of 5.4 at 7.4 eV and 4.1 at 10.7 eV.", "The onsets share the error of HSE06's gap. In our tests on crystals other than halides to which it gave 4 to 6 eV, HSE06 missed 14 measured band gaps by 0.4 eV on average, nearly always too narrow, and 28 edges of absorption by as much, either way."]}, "run_times": {"this_property": ["Our DFT code, HSE06 single point with band energies (8 atoms, 75 k-points, bands at 4 k-points): 44 s on 16 vCPUs (AMD EPYC).", "Our DFT code, r²SCAN single point with independent-particle optics, 2 runs (8 atoms, 147 k-points): 21 s (1 k-point for the optics, 25 empty bands) and 2.0 min (36 empty bands, k·p interpolation between the k-points) on 4 vCPUs (Intel Xeon).", "Together these used 21 vCPU-minutes."]}}